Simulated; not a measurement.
{"formula": "C7H9BrCuN", "space_group": "C2/c", "property": "surface energy and band edges", "of": {"face": "(1 1 1)", "termination": "H (out of CH2), with half a plane of H at 0.74 Å, HBr (out of H2Br) at 0.86 Å, half a plane of C2H2 at 1.00 Å, H (out of H2Br) at 1.17 Å, half a plane of H at 1.31 Å, CH at 1.48 Å, 2 H at 1.77 Å, CH (out of CH2) at 2.01 Å, C at 2.15 Å, 2 C at 2.27 Å, CuC at 2.40 Å, 3 H at 2.56 Å, C at 2.73 Å, N at 2.93 Å and CuCH2Br at 3.18 Å beneath it as cut"}, "method": {"name": "r²SCAN+rVV10 on a slab, with HSE06 for the band edges that are marked so", "program": "dft", "known_error": "In our tests on ten faces, ionisation energies were on average 0.4 eV off in HSE06 and 0.8 in r²SCAN, and up to 1.1 and 1.7 too low (MgO), and seven faces' affinities 0.3 and 0.4 eV off on average, and up to 0.9 and 1.2; the surface energy is untested."}, "notes": ["Layers, chains or molecules can stay where the learned potential left them, with forces under the limit, so the outer atoms' moves are unsure.", "The cut isn't flat, but goes round some atoms.", "The cut breaks 1.5 Cu–Br (2.58 Å) bonds per nm², for the two new faces together.", "The slab is bare and stoichiometric. A learned potential (PET-OMat) chose its cut and starting positions, from which r²SCAN+rVV10 relaxed it, with its middle held. A reconstruction may have been missed.", "The remaining notes are on the crystal's structure and ground state.", "r²SCAN binds monovalent Cu in halides too weakly against divalent Cu and the metal, by 0.3 to 0.5 eV for each Cu atom in our tests against measurement. So it makes the real CuCl, CuBr and CuI unstable, and halides with less Cu too stable.", "r²SCAN+rVV10 puts Cu's and Ag's filled d levels too high, so such a compound's gap is typically 0.6 to 1.1 eV too narrow, and can close."], "caution": "Some of these results are doubtful; see the notes after them.", "values": {"surface_energy_J_per_m2": 0.16, "ionisation_energy_eV": 4.05, "electron_affinity_eV": 2.59, "ionisation_energy_hse06_eV": 4.96, "electron_affinity_hse06_eV": 2.23, "gap_at_face_eV": 1.47, "tensile_surface_stress_averaged_over_directions_N_per_m": 0.1, "outer_atoms_move_out_from_slab_middle_A": {"H": 0.08}}, "structure": {"cell": {"a": 13.174, "b": 14.903, "c": 7.913, "beta": 100.19}, "sites": [["N", "8f", 0.0973, 0.1874, 0.0525], ["H", "8f", 0.1116, 0.407, 0.3422], ["H", "8f", 0.0768, 0.3143, 0.5635], ["H", "8f", 0.0951, 0.2472, 0.287], ["H", "8f", 0.105, 0.1388, 0.8108], ["H", "8f", 0.0857, 0.4788, 0.1612], ["H", "8f", 0.2098, 0.3364, 0.6281], ["H", "8f", 0.163, 0.4201, 0.8887], ["H", "8f", 0.2138, 0.4495, 0.2478], ["H", "8f", 0.165, 0.2242, 0.5891], ["Cu", "8f", 0.0532, 0.0698, 0.1275], ["C", "8f", 0.1058, 0.2595, 0.1562], ["C", "8f", 0.1116, 0.1986, 0.8904], ["C", "8f", 0.1272, 0.345, 0.1024], ["C", "8f", 0.1348, 0.2811, 0.8244], ["C", "8f", 0.1347, 0.424, 0.2205], ["C", "8f", 0.1428, 0.3548, 0.9337], ["C", "8f", 0.1482, 0.2892, 0.6414], ["Br", "8f", 0.1326, 0.0396, 0.4344]], "relaxed_in": "r²SCAN+rVV10", "starting_structure": "a measured one from the Crystallography Open Database", "slab": {"atoms": 228, "thickness_A": 17.2, "surface_cell": {"a": 9.95, "b": 13.42, "gamma": 88.7}}}, "ground_state": {"method": "r²SCAN+rVV10", "program": "dft", "energy_above_hull_meV_per_atom": 156, "magnetic_order": "none"}, "notes_on_the_results": {"notes": ["Relaxing moves Br atoms by up to 1.0 Å, so the values are of a face that has rearranged, and may no longer end as it was cut.", "The remaining notes are on the crystal's structure and ground state.", "Its volume ends 9% smaller than in the measured structure from which it began. The calculation leaves out thermal and zero-point expansion."]}, "run_times": {"this_property": ["The learned potential PET-OMat, first guess at the structure, which DFT may not use (76 atoms): 25 s on 4 vCPUs (AMD EPYC).", "The learned potential PET-OMat, screening and relaxations of candidate slabs, 6 runs: from 13 s (at most 128 atoms) to 23 min (at most 200 atoms, 7 faces) on 16 vCPUs (AMD EPYC), summing to 48 min.", "r²SCAN+rVV10 relaxation in a fixed cell, 8 runs (cell with vacuum): from 2.3 min (152 atoms, 6 k-points, 15 steps) to 8.8 min (228 atoms, 6 k-points, 19 steps) on 16 vCPUs, summing to 40 min.", "r²SCAN+rVV10 single point, 15 runs: from 17 s (76 atoms, 3×3×3 k-mesh) to 2.2 min (228 atoms, 6 k-points, cell with vacuum) on 16 vCPUs, summing to 13 min.", "r²SCAN+rVV10 single point with band energies, 6 runs: from 5 s (76 atoms, 12 k-points, bands at 1 k-point) to 8.5 min (228 atoms, 6 k-points, bands at 14 k-points, cell with vacuum) on 16 vCPUs, summing to 18 min.", "HSE06 single point (76 atoms, 12 k-points): 39 s on 32 vCPUs (Intel Xeon).", "HSE06 single point, 4 runs (152 atoms, cell with vacuum): from 51 s (2 k-points) to 5.9 min (4 k-points) on 16 vCPUs, summing to 11 min.", "Together these used 35 vCPU-hours.", "These runs were for 4 cuts of its faces together."]}}